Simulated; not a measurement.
{"formula": "Ti4Rh3Pd", "space_group": "Pmma", "property": "orbital make-up of the electronic states", "method": {"name": "r²SCAN, with Löwdin's projections of the states", "program": "our DFT code", "known_error": "In our tests on 61 crystals, our DFT code and VASP agreed within 0.05 eV on a centre and 1 point on a share nine times in ten, but another choice of orbitals often changes a share by 10 to 60% of itself, and typically moves a centre by 0.1 eV, or by 0.3 for an early metal's d and 0.7 for a metal's p."}, "notes": ["Our DFT code projects the states on free atoms' orbitals, made orthogonal by Löwdin's method, and our own script averages over energy, so counts and shares are approximate.", "A shell's centre is the mean energy of the middle 80% of its filled states, over all its element's atoms, and its marks are the means around their 10% and 90% points. Its count includes its share of the bonds, so a formally empty shell has one too.", "Energies are from the Fermi level, and states are counted down to −12 eV, or −17 for Ti 3d. A shell may have gaps between its marks, so its centre is a mean and needn't be a level. Weight in a distant band can pull a mark far out, and the centre too.", "Densities of states are of both spins, and are converged to about 5%, except beside narrow peaks and in dips. Those at the Fermi level are averaged over about 0.1 eV, so beside a steep edge they take in its tail.", "The rest of the states lies in shells that aren't named, such as most elements' outer s, or in no orbital, as between the atoms. Most metals' empty p shells aren't projected on, so their neighbours' counts and shares take in part of that weight."], "caution": "The crystal's structure or ground state is in some doubt; see the notes after the results.", "structure": {"cell": {"a": 8.941, "b": 5.787, "c": 4.621}, "sites": [["Ti", "4g", 0, 0.2459, 0], ["Ti", "4k", 0.25, 0.2461, 0.4365], ["Rh", "2c", 0, 0, 0.5], ["Rh", "2e", 0.25, 0, 0.9167], ["Rh", "2f", 0.25, 0.5, 0.9254], ["Pd", "2d", 0, 0.5, 0.5]], "relaxed_in": "r²SCAN", "starting_structure": "a calculated one from the Alexandria database"}, "values": {"filled_shells": {"Ti 3d": {"electrons_per_atom": 2.8, "centre_eV": -2.34, "lower_mark_eV": -4.8, "upper_mark_eV": -0.2}, "Rh 4d": {"electrons_per_atom": 8.3, "centre_eV": -3.27, "lower_mark_eV": -4.8, "upper_mark_eV": -1.7}, "Pd 4d": {"electrons_per_atom": 9.2, "centre_eV": -4.22, "lower_mark_eV": -5.2, "upper_mark_eV": -2.3}}, "states_at_the_fermi_level_per_eV_per_atom": 0.81, "mean_states_per_eV_per_atom_in_ranges_from_the_fermi_level": {"−1.5 to 0 eV": 0.63, "−0.3 to 0 eV": 0.89, "0 to 0.3 eV": 1.03, "0 to 1.5 eV": 1.37}, "shares_at_the_fermi_level_percent": {"Ti 3d": 68, "Rh 4d": 17, "Pd 4d": 4, "the rest": 11}, "states_at_the_fermi_level_per_eV_per_atom_of_its_element": {"Ti 3d": 1.1, "Rh 4d": 0.37, "Pd 4d": 0.24}}, "ground_state": {"method": "r²SCAN", "program": "our DFT code", "energy_above_hull_meV_per_atom": 40, "magnetic_order": "antiferromagnetic"}, "notes_on_the_results": {"notes": ["Within 1.5 eV of the Fermi level the density of states, per eV and atom and averaged over about 0.1 eV, is highest (1.73) at +1.40 eV. Within 1.5 eV of the Fermi level it is lowest (0.33) at −1.05 eV.", "The remaining notes are on the crystal's structure and ground state.", "Only some starts reach its moments, and DFT often gives such a metal moments that the real one lacks, so this one's may not be real."]}, "run_times": {"this_property": ["Our DFT code, r²SCAN single point with density of states (32 atoms, 96 k-points, 672-point k-mesh for the density of states, spin-polarised): 6.2 min on 16 vCPUs (Intel Xeon)."]}}